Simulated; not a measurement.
{"material": "amorphous SiO₂/largely crystalline HfO₂ with an oxide layer of 75% Pr and 25% Sr", "family": "dipole layers between amorphous silica and largely crystalline hafnia", "design": {"dopant": "Sr", "codopant": "Pr", "share": 75}, "added_cations_1e14_per_cm2": {"Pr": 5.44, "Sr": 1.81}, "method": "Learned potentials made this structure. NEP89 quenched the two films, and PET-MAD relaxed them, and then, with every mass set to 25 u, melted the middle of the stack at 5000 K, held it at 3200 K for 4.5 ps, cooled it to 1400 K in 9 ps and then to 100 K, and relaxed it. r²SCAN in our DFT code at 500 eV (PAW, Γ point, dipole correction) then relaxed it for up to 12 steps, towards 0.12 eV/Å. Atoms tagged 0 stayed where the potentials put them, and those tagged 2 moved as one body. The undoped stacks' and crystalline oxides' values were calculated beforehand in our DFT code, with the same PAW files. A threshold shift is the vacuum step of a blank, which is the same stack with a layer of HfO₂, less this stack's. The learned potential is poor for open 4f shells, so it melted La in place of Pr, and only the DFT relaxation tells the two apart. There Pr is trivalent, with its 4f electrons held in the core, so their levels are left out of the gap.", "check_against_measurements": "This method missed its check: for six elements, differences between mean shifts were 0.32 V off, where 0.25 was allowed and predicting no change gives 0.44. That supports a large change's direction, and not its size. The other quantities are unchecked. No measured shift was compared for Pr. Measured with Sr alone, in other stacks: the most negative of five caps of unknown dose (Kirsch et al., Applied Physics Letters, 2008), whose shifts were 0.25 to 0.6 V in size (Sivasubramani et al., VLSI Symposium 2007).", "limits": "There is no silicon channel, gate metal or fixed charge, and the layer was put at the interface by hand. The potentials have no explicit long-range electrostatics. PET-MAD's energies favour large dipoles more than r²SCAN's do, so it probably exaggerates differences between layers. The slab's free faces can set its gap. The melt's height is fixed by an assumed volume for each oxide, which the added thickness mostly repeats.", "note": "This is one small glass. Its step scatters from glass to glass by 0.6 to 1.2 V, depending on the layer, so only the mean of many is a prediction. A state's shares are as our DFT code divides it among the atoms, and another division would give other shares.", "caution": "Some of these results are doubtful; see the notes after them.", "zero_of_the_shifts": "The blank only adds HfO₂ to HfO₂, which should shift nothing, yet its vacuum step lies 0.26 ± 0.05 V from that of the stack with no layer, for an unknown cause. So the zero of these shifts is unsure by about that much, and those from the blank were mostly more negative than the measured ones.", "threshold_shift_of_all_cells_V": {"mean": -0.801, "standard_error": 0.067, "cells": 128, "mean_from_the_stack_with_no_layer": -0.536}, "r2SCAN": {"vacuum_step_hafnia_less_silica_eV": -0.76, "slab_gap_eV": 4.148, "highest_filled_state_shares": {"O": 0.94, "Si": 0.01, "Hf": 0.01, "Pr": 0.04, "Sr": 0.01}, "lowest_empty_state_shares": {"O": 0.47, "Si": 0.02, "Hf": 0.16, "Pr": 0.33, "Sr": 0.02}, "threshold_shift_V": -0.667, "largest_force_left_eV_per_angstrom": 1.426, "dopants": {"Pr": {"effective_coordination_number": 5.36, "oxygen_bond_angstrom": 2.394, "share_of_its_oxygens_on_Si": 0.62, "share_of_its_oxygens_on_Hf": 0.42}, "Sr": {"effective_coordination_number": 6.3, "oxygen_bond_angstrom": 2.535, "share_of_its_oxygens_on_Si": 0.46, "share_of_its_oxygens_on_Hf": 0.62}}, "Si_O_Si_bridges": 42, "oxygens_on_one_Si": 13, "O_O_bonds": 0}, "structure_from_the_learned_potentials": {"cell_angstrom": [10.5, 10.5, 29.0], "elements": "O Si Si Si O O O Si O O O Si Si O Si O Si Si Si O Si O O Si O O O Si Si O O O O O Si O O Si O O Si O O O O Si O O Si O O O O Si O Si O O O Si Si O O Si O O O O O O O O O O O O O O O Hf O O O Hf O O O Hf O O Hf O Hf O O O O Hf O O O Hf O O Hf O O Hf Hf Hf O O O Hf O Hf O O O O O Hf Hf Hf Hf O O O Hf Hf O O Hf O O O Hf Hf Hf O Hf O O O Pr O Pr Pr O Pr O Pr O O O Sr Pr O O O Sr O O", "tags": "0011110000011011100100011010011000111010011111001101010011111000110111101221211111121212122121112112222112212112212122121212211112221222112122211111111111111111111", "positions_angstrom": [[3.377, 3.662, 5.889], [4.443, 4.417, 6.873], [7.289, 6.757, 8.95], [3.526, 0.862, 12.408], [8.61, 1.768, 15.082], [0.536, 5.517, 11.59], [4.053, 10.207, 8.338], [3.452, 9.07, 7.335], [10.32, 10.194, 5.702], [0.429, 7.787, 6.986], [9.6, 4.135, 7.2], [8.814, 0.16, 14.942], [4.761, 10.076, 9.847], [0.727, 4.237, 5.245], [4.912, 3.795, 12.855], [4.519, 8.645, 10.496], [1.706, 6.457, 10.974], [1.226, 7.245, 8.334], [0.24, 4.218, 8.319], [3.861, 4.747, 13.796], [5.361, 7.169, 6.817], [0.87, 9.965, 8.157], [9.397, 2.346, 5.212], [8.288, 8.603, 12.872], [0.62, 1.184, 10.139], [4.699, 8.564, 6.431], [8.538, 4.955, 12.343], [9.644, 3.925, 5.614], [10.428, 0.563, 8.832], [2.302, 7.291, 12.193], [9.005, 10.497, 9.305], [4.219, 6.012, 6.75], [7.773, 5.666, 7.845], [6.551, 6.678, 5.825], [0.786, 2.707, 10.653], [4.626, 3.769, 11.168], [10.277, 3.611, 9.714], [0.819, 9.331, 6.657], [4.06, 2.229, 13.153], [2.749, 7.837, 8.172], [1.814, 3.294, 6.092], [8.156, 8.088, 9.28], [1.905, 1.057, 12.559], [4.141, 0.717, 10.864], [5.875, 5.326, 12.542], [4.105, 5.71, 15.126], [6.019, 4.172, 6.48], [0.948, 5.666, 8.43], [7.877, 9.567, 9.936], [6.413, 10.218, 9.694], [9.992, 1.498, 7.579], [7.199, 7.385, 12.604], [1.41, 1.772, 5.681], [3.566, 4.118, 9.992], [2.364, 9.515, 6.206], [7.235, 5.285, 6.335], [7.759, 9.584, 14.102], [2.291, 3.158, 10.35], [0.984, 7.552, 9.95], [10.121, 4.592, 12.538], [7.25, 5.844, 11.944], [4.112, 3.984, 8.398], [5.928, 7.349, 8.345], [10.37, 1.303, 5.998], [7.14, 5.967, 10.343], [0.096, 3.044, 12.109], [1.483, 3.366, 7.69], [8.258, 9.492, 11.522], [8.891, 9.977, 16.399], [10.354, 4.554, 14.121], [2.963, 5.634, 10.294], [8.346, 4.826, 5.219], [0.096, 4.706, 17.442], [3.505, 5.282, 21.971], [0.004, 0.031, 21.968], [8.805, 1.42, 20.104], [7.004, 7.809, 21.78], [8.941, 3.954, 19.582], [3.542, 6.26, 18.207], [3.503, 7.722, 19.605], [5.274, 6.566, 20.114], [1.844, 3.836, 19.369], [5.088, 10.451, 16.45], [0.005, 3.808, 23.356], [2.839, 9.141, 18.334], [8.753, 2.514, 23.728], [8.724, 6.591, 20.054], [1.755, 1.144, 22.25], [3.64, 1.258, 18.227], [5.254, 7.766, 23.736], [3.505, 3.806, 23.353], [5.15, 9.058, 19.712], [5.256, 1.143, 22.25], [1.342, 8.376, 14.735], [1.654, 7.014, 20.116], [5.4, 3.897, 19.863], [3.503, 2.555, 21.767], [7.163, 2.805, 19.603], [1.774, 1.361, 20.062], [1.758, 4.954, 23.787], [3.505, 0.028, 21.965], [8.755, 6.4, 22.268], [1.754, 2.514, 23.721], [2.079, 0.601, 16.128], [2.129, 4.681, 17.433], [8.755, 10.211, 23.784], [0.006, 5.284, 21.975], [6.951, 7.988, 19.682], [0.004, 9.063, 23.363], [1.734, 0.375, 18.102], [8.667, 9.16, 19.95], [5.255, 2.513, 23.722], [10.497, 2.559, 21.769], [10.347, 7.945, 19.641], [5.255, 4.953, 23.786], [8.816, 0.058, 18.428], [10.496, 7.81, 21.782], [8.752, 7.768, 23.742], [7.12, 4.095, 17.862], [7.003, 2.557, 21.768], [8.399, 5.91, 16.034], [8.754, 1.147, 22.253], [8.791, 5.533, 18.132], [5.257, 6.395, 22.264], [7.006, 3.806, 23.356], [7.066, 9.345, 18.123], [5.326, 1.385, 20.123], [10.451, 1.6, 18.026], [5.44, 0.104, 18.414], [3.505, 9.062, 23.36], [7.007, 5.282, 21.972], [1.756, 10.209, 23.781], [0.088, 2.784, 19.629], [5.254, 10.209, 23.782], [1.752, 7.767, 23.734], [8.757, 4.955, 23.788], [5.352, 5.235, 18.327], [3.64, 2.694, 19.654], [7.005, 9.061, 23.362], [6.887, 6.678, 18.118], [1.755, 6.396, 22.264], [7.006, 0.029, 21.968], [3.502, 7.807, 21.779], [4.726, 7.194, 14.796], [4.557, 7.652, 12.437], [3.789, 9.931, 13.189], [0.704, 2.158, 14.562], [7.548, 3.872, 15.382], [2.124, 3.275, 16.028], [1.081, 9.297, 12.767], [0.221, 9.655, 18.655], [4.091, 2.046, 15.879], [5.226, 5.023, 16.103], [3.951, 3.701, 17.854], [6.102, 3.241, 13.846], [6.97, 8.078, 16.06], [0.101, 6.702, 15.382], [10.15, 0.118, 14.037], [9.636, 7.858, 13.247], [7.081, 1.388, 18.162], [3.276, 8.871, 15.862], [2.609, 5.943, 15.795], [9.969, 7.195, 17.835]]}, "structure_after_r2SCAN": {"cell_angstrom": [10.5, 10.5, 29.0], "elements": "O Si Si Si O O O Si O O O Si Si O Si O Si Si Si O Si O O Si O O O Si Si O O O O O Si O O Si O O Si O O O O Si O O Si O O O O Si O Si O O O Si Si O O Si O O O O O O O O O O O O O O O Hf O O O Hf O O O Hf O O Hf O Hf O O O O Hf O O O Hf O O Hf O O Hf Hf Hf O O O Hf O Hf O O O O O Hf Hf Hf Hf O O O Hf Hf O O Hf O O O Hf Hf Hf O Hf O O O Pr O Pr Pr O Pr O Pr O O O Sr Pr O O O Sr O O", "tags": "0011110000011011100100011010011000111010011111001101010011111000110111101221211111121212122121112112222112212112212122121212211112221222112122211111111111111111111", "positions_angstrom": [[3.377, 3.662, 5.889], [4.443, 4.417, 6.873], [7.397, 6.898, 8.832], [3.597, 1.161, 12.115], [8.834, 1.948, 14.824], [0.673, 5.515, 11.541], [4.053, 10.207, 8.338], [3.452, 9.07, 7.335], [10.32, 10.194, 5.702], [0.429, 7.787, 6.986], [9.6, 4.135, 7.2], [9.072, 0.348, 14.528], [4.925, 10.3, 9.708], [0.727, 4.237, 5.245], [5.09, 3.944, 12.671], [4.938, 8.903, 10.483], [1.749, 6.544, 10.948], [1.226, 7.245, 8.334], [0.24, 4.218, 8.319], [4.075, 5.023, 13.498], [5.361, 7.169, 6.817], [0.87, 9.965, 8.157], [9.397, 2.346, 5.212], [8.366, 8.731, 12.565], [0.781, 1.156, 10.042], [4.699, 8.564, 6.431], [8.692, 4.995, 12.286], [9.644, 3.925, 5.614], [10.428, 0.563, 8.832], [2.346, 7.439, 12.118], [9.127, 10.537, 9.547], [4.219, 6.012, 6.75], [7.773, 5.666, 7.845], [6.551, 6.678, 5.825], [0.964, 2.61, 10.738], [4.754, 3.89, 11.025], [10.408, 3.523, 9.722], [0.819, 9.331, 6.657], [4.2, 2.426, 12.978], [2.749, 7.837, 8.172], [1.814, 3.294, 6.092], [8.157, 8.31, 8.87], [1.987, 1.548, 12.078], [4.345, 1.004, 10.646], [6.124, 5.378, 12.248], [4.354, 6.023, 14.801], [6.019, 4.172, 6.48], [0.948, 5.666, 8.43], [7.779, 9.683, 9.658], [6.49, 10.552, 9.164], [9.992, 1.498, 7.579], [7.443, 7.349, 12.812], [1.41, 1.772, 5.681], [3.61, 4.216, 9.95], [2.364, 9.515, 6.206], [7.235, 5.285, 6.335], [7.987, 9.743, 13.813], [2.35, 3.309, 10.313], [0.968, 7.592, 9.924], [10.261, 4.59, 12.468], [7.509, 5.988, 11.872], [4.112, 3.984, 8.398], [5.928, 7.349, 8.345], [10.37, 1.303, 5.998], [7.498, 6.348, 10.322], [0.098, 3.042, 12.094], [1.483, 3.366, 7.69], [7.561, 9.354, 11.25], [9.413, 10.144, 15.935], [10.532, 4.638, 14.041], [3.083, 5.781, 10.291], [8.346, 4.826, 5.219], [0.489, 4.602, 17.374], [3.98, 5.505, 21.469], [0.479, 0.254, 21.466], [9.283, 1.627, 19.583], [7.479, 8.032, 21.279], [9.274, 4.16, 19.216], [3.985, 6.471, 17.793], [3.967, 7.972, 19.12], [5.732, 6.797, 19.636], [2.358, 4.046, 19.023], [5.486, 10.686, 15.935], [0.48, 4.031, 22.855], [3.307, 9.359, 17.829], [9.228, 2.737, 23.226], [9.219, 6.815, 19.556], [2.229, 1.368, 21.748], [4.097, 1.473, 17.759], [5.729, 7.99, 23.234], [3.98, 4.03, 22.851], [5.618, 9.283, 19.219], [5.731, 1.367, 21.749], [1.43, 8.842, 14.433], [2.135, 7.228, 19.64], [5.84, 4.103, 19.42], [3.978, 2.778, 21.265], [7.586, 2.964, 19.131], [2.207, 1.569, 19.547], [2.233, 5.177, 23.285], [3.979, 0.252, 21.463], [9.23, 6.623, 21.766], [2.229, 2.737, 23.219], [2.462, 0.923, 15.688], [2.532, 4.933, 17.136], [9.23, 10.434, 23.282], [0.48, 5.507, 21.473], [7.407, 8.224, 19.188], [0.479, 9.287, 22.861], [2.178, 0.581, 17.688], [9.132, 9.348, 19.422], [5.73, 2.736, 23.221], [10.972, 2.782, 21.268], [10.841, 8.126, 19.147], [5.73, 5.176, 23.284], [9.268, 0.246, 17.922], [10.971, 8.034, 21.28], [9.227, 7.991, 23.241], [7.534, 4.268, 17.38], [7.478, 2.78, 21.266], [8.848, 6.129, 15.685], [9.229, 1.37, 21.751], [9.233, 5.694, 17.755], [5.732, 6.619, 21.762], [7.481, 4.029, 22.854], [7.501, 9.511, 17.58], [5.806, 1.58, 19.624], [10.888, 1.782, 17.472], [5.898, 0.302, 17.877], [3.98, 9.285, 22.858], [7.482, 5.505, 21.471], [2.231, 10.432, 23.28], [0.481, 3.067, 19.043], [5.728, 10.432, 23.28], [2.227, 7.991, 23.233], [9.231, 5.178, 23.286], [5.79, 5.466, 17.918], [4.106, 2.9, 19.186], [7.48, 9.285, 22.86], [7.357, 6.847, 17.704], [2.23, 6.62, 21.763], [7.48, 0.252, 21.466], [3.977, 8.03, 21.277], [4.891, 7.482, 14.305], [4.618, 7.404, 12.036], [3.629, 10.22, 12.877], [0.905, 2.309, 14.557], [7.914, 4.092, 15.03], [2.488, 3.604, 15.699], [1.304, 9.641, 12.38], [0.684, 9.82, 18.16], [4.479, 2.324, 15.484], [5.602, 5.501, 15.712], [4.384, 3.952, 17.391], [6.213, 3.395, 13.733], [7.151, 8.068, 15.578], [0.495, 6.967, 14.978], [10.279, 0.45, 13.468], [9.867, 8.2, 12.546], [7.535, 1.557, 17.668], [3.563, 9.265, 15.249], [2.869, 6.267, 15.478], [10.662, 7.182, 17.38]]}, "notes_on_the_results": {"known_limit": "Where our DFT code holds a lanthanide's 4f shell in the core, it uses pslibrary's PAW files with an added f projector. That projector was set by agreement with VASP, so a repeat in VASP isn't wholly independent. "}, "run_times": ["melt and quench of 2 cells with the learned potential PET-MAD, 64 runs (163 atoms): 2,326 to 5,967 s each on 4 vCPUs (AMD EPYC, Intel Xeon).", "r²SCAN relaxation in our DFT code, 128 runs (163 atoms): 181 to 1,067 s each on 16 vCPUs (AMD EPYC, Intel Xeon).", "HSE06 single point in our DFT code, 4 runs (163 atoms): 485 to 1,467 s each on 16 vCPUs (AMD EPYC, Intel Xeon)."]}